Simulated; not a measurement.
{"material": "amorphous Si₆₅La₃₅ oxide", "nominal_atomic_percent": {"La": 12.39, "O": 64.6, "Si": 23.01}, "how_its_cells_were_made": "The learned potential PET-MAD-S 1.6 cooled 6 melts of about 98 atoms (starting temperature 3600 to 4200 K) at 80 to 92 K/ps, with its pressure corrected to DFT's, to 45% of their starting temperature, and then to 300 K in a few ps. VASP, in r²SCAN+rVV10 without spin, then relaxed each glass's atoms and volume at 0 K. Springs kept the hot anions from pairing. So fast a quench leaves more disorder than a real glass has, and the composition may really crystallise or unmix.", "cells": 6, "density": {"method": "The volume that VASP's r²SCAN+rVV10 gave after the learned potential's quench.", "known_error": "It was 4% from the measured density (root mean square) in 45 oxide glasses and dense films.", "g_per_cm3": 3.98}, "thermal_conductivity": {"method": "Calculated by the harmonic theory of Allen and Feldman, in r²SCAN+rVV10 without spin, by our plane-wave PAW DFT code. That relaxed each cell's atoms again at its volume, to 0.003 eV/Å, and found its force constants by perturbation theory, at 500 eV and Γ. They were interpolated to 4×4×4 wavevectors, with the long-ranged forces of the Born charges. A mode's diffusivity sums its couplings to the others by the heat flux, and we gave that sum's delta function a Gaussian's standard deviation of 1.3 meV, which is four spacings of the lower half of the modes. The modes have Bose–Einstein statistics, and the structure is frozen at every temperature. Anharmonicity, the long free paths of sound waves, any electrons' heat and a film's interfaces are left out.", "known_error": "It usually reads low, and it failed its check on films. For about 55 bulk oxide glasses at room temperature, it gave a median 0.8 of the measured value, and 0.65 to 1.1 for eight in ten. About a quarter of those were measured as diffusivities, which we multiplied by our own heat capacities. For 19 oxide and nitride films the median was 0.8 too, but that range was 0.5 to 1.6, and it predicted the changes between one laboratory's films no better than assuming none. In–Zn and In–Ga–Zn oxides read 0.45 to 0.75, and no oxide of Hf or Zr could be checked. Other temperatures are nearly unchecked, and the cold values can be much lower still, as Si₃N₄'s was at 100 K.", "numerical_tests": "In tests on three to fourteen oxide cells each, other k-points, a higher cutoff or HSE06 moved the value at 300 K by under 2%. Twice the atoms moved Al₂O₃'s by 2%, and SiO₂'s by −1 ± 8%. VASP's force constants, with our own sum, agreed within 3% in two cells.", "cautions": ["Some of these results are doubtful; see the notes after them."], "at_300_k_w_per_m_k": 0.634, "its_standard_error_over_the_cells": 0.01, "by_cell_at_300_k_w_per_m_k": {"1": 0.677, "2": 0.57, "3": 0.637, "4": 0.639, "5": 0.638, "6": 0.639}, "thermal_diffusivity_at_300_k_mm2_per_s": 0.325, "by_temperature_w_per_m_k": {"100 K": 0.348, "150 K": 0.459, "200 K": 0.536, "250 K": 0.592, "300 K": 0.634, "400 K": 0.692, "500 K": 0.728, "600 K": 0.752}, "notes_on_the_results": {"cautions": ["In cells 1 and 6, some interpolated modes away from Γ are imaginary, and are left out."]}}, "minimum_thermal_conductivity": {"method": "Cahill and Pohl's formula, for comparison, with the speeds of sound from Voigt's averages of VASP's r²SCAN+rVV10 elastic constants. For those a learned potential proposed how the ions follow a strain.", "known_error": "For about 75 oxides and nitrides, the value at 300 K was a median 1.0 times the measured one, and 0.7 to 1.6 for eight in ten. Such cells' Young's moduli average about a fifth under the measured ones, so the speeds are probably a tenth low.", "longitudinal_and_transverse_speeds_km_per_s": [4.95, 2.67], "at_300_k_w_per_m_k": 0.88, "at_high_temperature_w_per_m_k": 0.98}, "thermodynamics": {"method": "Our harmonic sums over the same r²SCAN+rVV10 modes of our DFT code, at constant volume.", "known_error": "They weren't checked against measurements. They leave out anharmonicity, expansion, the glass transition and the configurational entropy.", "heat_capacity_j_per_g_k": {"100 K": 0.206, "150 K": 0.303, "200 K": 0.379, "250 K": 0.44, "300 K": 0.489, "400 K": 0.561, "500 K": 0.609, "600 K": 0.64}, "vibrational_entropy_at_300_k_j_per_k_and_mole_of_atoms": 17.8, "zero_point_energy_mev_per_atom": 87.5}, "vibrations": {"method": "Our sums over the same harmonic r²SCAN+rVV10 modes and Allen–Feldman diffusivities of our DFT code, with the cells pooled. A participation ratio is 1 where all atoms share a mode's energy equally.", "known_error": "They weren't checked against measurements. In four cells of various glasses, VASP's wavenumbers agreed within about 5 cm⁻¹ (root mean square). So small a cell describes the lowest band poorly, and overstates a localised mode's participation ratio.", "columns": ["per cent of the modes", "their mean diffusivity in mm²/s", "per cent of the conductivity at 300 K", "their mean participation ratio at Γ", "per cent of the infrared intensity at Γ, by the Born charges of every cell"], "by_wavenumber_per_cm": {"0 to 100": [9.3, 0.609, 25.8, 0.21, 0.9], "100 to 200": [16.3, 0.383, 27.6, 0.36, 5.9], "200 to 300": [13.5, 0.283, 15.8, 0.4, 6.2], "300 to 400": [12.1, 0.268, 11.9, 0.39, 5.6], "400 to 500": [11.9, 0.271, 10.2, 0.41, 11.7], "500 to 600": [6.7, 0.192, 3.6, 0.33, 4.2], "600 to 700": [3.7, 0.122, 1.0, 0.25, 2.6], "700 to 800": [4.6, 0.11, 0.9, 0.19, 4.6], "800 to 900": [3.8, 0.06, 0.3, 0.09, 10.0], "900 to 1000": [8.6, 0.15, 1.3, 0.18, 24.9], "1000 to 1100": [6.9, 0.238, 1.3, 0.18, 16.8], "1100 to 1200": [2.3, 0.219, 0.3, 0.08, 6.2], "1200 to 1300": [0.2, 0.116, 0.0, 0.04, 0.4]}}, "dielectric_response": {"method": "Perturbation theory in r²SCAN+rVV10 by our DFT code, on a shifted 2×2×2 mesh, with the ions' part from the harmonic modes at Γ. One soft mode can dominate that part in a cell, so these are medians over every cell.", "known_error": "These weren't themselves checked against measurements. In 356 oxide cells both constants were a median 2% above those of a method in VASP, whose static constant erred by about 25% against measured oxides. That one was 1.6 to 1.8 times too high for five of nine films with much La or Zr, and only 0.4 to 0.6 of the four highest measured constants, those of Nb₂O₅, SrTa₂O₆, LaLuO₃ and a bismuth borate.", "electronic_dielectric_constant": 2.98, "static_dielectric_constant": 10.4, "mean_born_charges_e": {"La": 3.96, "O": -1.92, "Si": 3.27}}, "run_times": ["r²SCAN+rVV10 relaxation, perturbation theory with a field and Allen–Feldman sums in our DFT code, 6 runs (96 to 99 atoms): 424 to 555 s each on 16 vCPUs (AMD EPYC)."]}